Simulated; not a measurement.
{"formula": "BaLa5S6", "space_group": "C2/m", "property": "electric field gradients and quadrupole couplings", "method": {"name": "r²SCAN+rVV10", "program": "dft", "known_error": "In our tests on 74 crystals, 83 quadrupole couplings of various elements lay typically 10% from the measured ones, and within 25% four times in five, though small ones can be far off."}, "notes": ["The gradients are for atoms at rest. Vzz is the tensor's principal value of largest size. A coupling is the size of eQVzz/h, for the isotope's tabulated quadrupole moment Q (Stone, IAEA, INDC(NDS)-0833, 2021). A site's number counts its element's sites in the structure's order."], "caution": "Some of these results are doubtful; see the notes after them.", "structure": {"cell": {"a": 7.273, "b": 12.591, "c": 7.275, "beta": 109.49}, "sites": [["Ba", "2a", 0, 0, 0], ["La", "2d", 0, 0.5, 0.5], ["La", "4g", 0, 0.333, 0], ["La", "4h", 0, 0.1632, 0.5], ["S", "4i", 0.2592, 0, 0.7463], ["S", "8j", 0.242, 0.3281, 0.7418]], "relaxed_in": "r²SCAN+rVV10", "starting_structure": "a calculated one from the Alexandria database"}, "values": {"sites": {"Ba": {"Vzz_1e21_V_per_m2": -0.71, "asymmetry": 0.03, "isotope": "137Ba", "quadrupole_coupling_size_MHz": 4.03, "highest_NQR_line_MHz": 2.02}, "La1": {"Vzz_1e21_V_per_m2": -5.62, "asymmetry": 0.53, "Vzz_axis": "towards a neighbouring S", "isotope": "139La", "quadrupole_coupling_size_MHz": 28.0, "highest_NQR_line_MHz": 5.82}, "La2": {"Vzz_1e21_V_per_m2": -1.5, "asymmetry": 0.38, "Vzz_axis": "at 50° to its shortest bond (to S)", "isotope": "139La", "quadrupole_coupling_size_MHz": 7.49, "highest_NQR_line_MHz": 1.58}, "La3": {"Vzz_1e21_V_per_m2": 3.19, "asymmetry": 0.05, "Vzz_axis": "at 81° to its shortest bond (to S)", "isotope": "139La", "quadrupole_coupling_size_MHz": 15.9, "highest_NQR_line_MHz": 3.41}, "S1": {"Vzz_1e21_V_per_m2": -1.2, "asymmetry": 0.09, "isotope": "33S", "quadrupole_coupling_size_MHz": 2.02, "highest_NQR_line_MHz": 1.01}, "S2": {"Vzz_1e21_V_per_m2": -1.26, "asymmetry": 0.15, "isotope": "33S", "quadrupole_coupling_size_MHz": 2.11, "highest_NQR_line_MHz": 1.06}}}, "ground_state": {"method": "r²SCAN+rVV10", "program": "dft", "energy_above_hull_meV_per_atom": 31, "magnetic_order": "none"}, "notes_on_the_results": {"notes": ["At La2, a coarser mesh of k-points changes the gradient by 13%.", "At La3, a coarser mesh of k-points changes the gradient by 6%.", "At Ba, S1 and S2, a coarser mesh of k-points may change the gradient by up to a quarter, or by 0.04 × 10²¹ V/m² where it is small."]}, "run_times": {"this_property": ["r²SCAN+rVV10 single point with electric field gradients, 2 runs (12 atoms): 12 s (288 k-points) and 25 s (600 k-points) on 16 vCPUs (AMD EPYC)."]}}